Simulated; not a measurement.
{"formula": "Ti6MoCo5", "space_group": "Immm", "property": "Bader charges", "method": {"name": "r²SCAN, with Bader's analysis of the density", "program": "our DFT code", "known_error": "In our tests on over 100 crystals, our DFT code's and VASP's mean charges of an element differed by 0.01 e in the median, and by about 0.3 e at most, in perchlorates, where our DFT code's match a calculation with all the electrons."}, "notes": ["A Bader charge is not an oxidation state: in a salt it's usually smaller, and in an alloy it also counts how the atoms share the space.", "Our own script averages the atoms' charges, and gives any maximum of the density on a bond between two like atoms of a non-metal or metalloid to those atoms.", "Electrons between the atoms, as in an electride, count as an atom's unless the density has a maximum there.", "The remaining notes are on the crystal's structure and ground state.", "r²SCAN puts the magnetic metals Cr, Fe and Co too low in energy beside many of their compounds, so one that has been made can seem unstable, most of all where that element is among its competing phases.", "r²SCAN can give a metal moments that are too large, or that the real one lacks, and can choose the wrong order."], "values": {"mean_charges_e": {"Ti": 1.28, "Mo": -1.2, "Co": -1.3}, "mean_basin_volumes_Å3": {"Ti": 10.0, "Mo": 19.9, "Co": 16.9}}, "structure": {"cell": {"a": 4.263, "b": 6.022, "c": 12.788}, "sites": [["Ti", "4g", 0, 0.2533, 0], ["Ti", "8l", 0, 0.2486, 0.332], ["Mo", "2b", 0, 0.5, 0.5], ["Co", "2c", 0.5, 0.5, 0], ["Co", "4i", 0, 0, 0.1687], ["Co", "4j", 0.5, 0, 0.3318]], "relaxed_in": "r²SCAN", "starting_structure": "a calculated one from the Alexandria database"}, "ground_state": {"method": "r²SCAN", "program": "our DFT code", "energy_above_hull_meV_per_atom": 10, "magnetic_order": "ferromagnetic"}, "run_times": {"this_property": ["Our DFT code, r²SCAN single point with Bader charges (12 atoms, 540 k-points, spin-polarised): 64 s on 16 vCPUs (AMD EPYC)."]}}